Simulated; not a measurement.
{"material": "amorphous As₄₇Ge₂₂Se₃₁", "nominal_atomic_percent": {"As": 47.0, "Ge": 22.0, "Se": 31.0}, "how_its_cells_were_made": "A learned potential (a NEP) cooled 6 melts of about 100 atoms (starting temperature 1200 K) at 0.7 K/ps, under 0.3 GPa, and another, PET-MAD, annealed them. VASP, in r²SCAN+rVV10 without spin, then relaxed each glass's atoms and volume at 0 K. The melts were cooled under a load, which was chosen to bring six trial glasses near their measured densities. So fast a quench leaves more disorder than a real glass has, and the composition may really crystallise or unmix.", "cells": 6, "density": {"method": "The volume that VASP's r²SCAN+rVV10 gave after the learned potential's quench.", "known_error": "It was about 4% under the measured density in 32 chalcogenide glasses and films.", "g_per_cm3": 4.68}, "thermal_conductivity": {"method": "Calculated by the harmonic theory of Allen and Feldman, in r²SCAN+rVV10 without spin, by our plane-wave PAW DFT code. That relaxed each cell's atoms again at its volume, to 0.003 eV/Å, and found its force constants by perturbation theory, at 300 eV and Γ. They were interpolated to 4×4×4 wavevectors, with the long-ranged forces of the Born charges. Those forces are left out in cells 2 and 5, where the filled and empty levels at that k-point, which may be a defect's, lie within 0.5 eV, and the levels there are smeared by 0.05 eV. A mode's diffusivity sums its couplings to the others by the heat flux, and we gave that sum's delta function a Gaussian's standard deviation of 0.45 to 0.47 meV, which is four spacings of the lower half of the modes. The modes have Bose–Einstein statistics, and the structure is frozen at every temperature. Anharmonicity, the long free paths of sound waves, any electrons' heat and a film's interfaces are left out.", "known_error": "It usually reads low, and it failed its check on changes. For about 35 chalcogenide glasses and films at room temperature, it gave a median of about 0.75 of the measured value, and 0.6 to 1.15 for eight in ten. Most bulk selenides read about 0.7, as did Ge₂Sb₂Te₅, the best-measured film, while one laboratory's films and two Te-rich glasses mostly read high. It followed the changes among bulk Ge–Ga–Se glasses, but among like tellurides it did worse than assuming none. Other temperatures are unchecked, and many such glasses soften or crystallise below 600 K.", "numerical_tests": "In tests on about ten chalcogenide cells, another k-point moved the value at 300 K by up to 4%, and the recommended 500 eV by about 1% at most. Leaving out the Born charges' forces lowered it by 2 to 6%. VASP's force constants, with our own sum, gave 7% more in one cell. Twice the atoms moved GeSe₂'s by −1 ± 3%.", "at_300_k_w_per_m_k": 0.169, "its_standard_error_over_the_cells": 0.004, "by_cell_at_300_k_w_per_m_k": {"1": 0.169, "2": 0.169, "3": 0.181, "4": 0.153, "5": 0.17, "6": 0.172}, "thermal_diffusivity_at_300_k_mm2_per_s": 0.116, "by_temperature_w_per_m_k": {"100 K": 0.15, "150 K": 0.161, "200 K": 0.165, "250 K": 0.168, "300 K": 0.169, "400 K": 0.171, "500 K": 0.171, "600 K": 0.172}}, "minimum_thermal_conductivity": {"method": "Cahill and Pohl's formula, for comparison, with the speeds of sound from Voigt's averages of VASP's r²SCAN+rVV10 elastic constants. For those a learned potential proposed how the ions follow a strain.", "known_error": "It reads high. For about 35 chalcogenides, the value at 300 K was a median 1.3 times the measured one, and 1.1 to 2.1 for eight in ten. Such cells' Young's moduli average about 14% under the measured ones, so the speeds are probably a little low.", "longitudinal_and_transverse_speeds_km_per_s": [2.71, 1.52], "at_300_k_w_per_m_k": 0.35, "at_high_temperature_w_per_m_k": 0.36}, "thermodynamics": {"method": "Our harmonic sums over the same r²SCAN+rVV10 modes of our DFT code, at constant volume.", "known_error": "They weren't checked against measurements. They leave out anharmonicity, expansion, the glass transition and the configurational entropy.", "heat_capacity_j_per_g_k": {"100 K": 0.221, "150 K": 0.269, "200 K": 0.292, "250 K": 0.305, "300 K": 0.312, "400 K": 0.319, "500 K": 0.323, "600 K": 0.325}, "vibrational_entropy_at_300_k_j_per_k_and_mole_of_atoms": 38.5, "zero_point_energy_mev_per_atom": 28.3}, "vibrations": {"method": "Our sums over the same harmonic r²SCAN+rVV10 modes and Allen–Feldman diffusivities of our DFT code, with the cells pooled. A participation ratio is 1 where all atoms share a mode's energy equally.", "known_error": "They weren't checked against measurements. In four cells of various glasses, VASP's wavenumbers agreed within about 5 cm⁻¹ (root mean square). So small a cell describes the lowest band poorly, and overstates a localised mode's participation ratio.", "columns": ["per cent of the modes", "their mean diffusivity in mm²/s", "per cent of the conductivity at 300 K", "their mean participation ratio at Γ", "per cent of the infrared intensity at Γ, by the Born charges of cells 1, 3, 4 and 6"], "by_wavenumber_per_cm": {"0 to 20": [1.2, 0.699, 7.4, 0.37, 0.3], "20 to 40": [6.5, 0.335, 19.7, 0.45, 1.8], "40 to 60": [8.8, 0.25, 19.9, 0.46, 3.2], "60 to 80": [9.8, 0.189, 16.8, 0.46, 3.6], "80 to 100": [10.0, 0.146, 13.1, 0.47, 4.6], "100 to 120": [8.3, 0.119, 8.8, 0.46, 3.9], "120 to 140": [6.1, 0.076, 4.1, 0.35, 3.4], "140 to 160": [2.8, 0.026, 0.6, 0.14, 3.7], "160 to 180": [3.8, 0.024, 0.8, 0.13, 5.7], "180 to 200": [5.1, 0.022, 1.0, 0.13, 8.6], "200 to 220": [7.1, 0.021, 1.3, 0.15, 11.7], "220 to 240": [10.4, 0.031, 2.6, 0.21, 16.2], "240 to 260": [9.9, 0.03, 2.4, 0.21, 14.5], "260 to 280": [6.2, 0.021, 1.0, 0.12, 10.2], "280 to 300": [3.5, 0.017, 0.5, 0.09, 7.4], "300 to 320": [0.6, 0.002, 0.0, 0.04, 1.2], "320 to 340": [0.1, 0.0, 0.0, 0.03, 0.0]}}, "dielectric_response": {"method": "Perturbation theory in r²SCAN+rVV10 by our DFT code, on one shifted k-point, with the ions' part from the harmonic modes at Γ. One soft mode can dominate that part in a cell, so these are medians over cells 1, 3, 4 and 6.", "known_error": "These weren't checked against measurements, and defect levels in a quenched cell's gap can inflate them. In 99 chalcogenide cells the electronic constant was a median 6% above that of a method in VASP, and the static one 9%. In cells 1, 3, 4 and 6, the program warned that the k-points may be too few for this response.", "electronic_dielectric_constant": 11.4, "static_dielectric_constant": 17.7, "mean_born_charges_e": {"As": 0.18, "Ge": 1.99, "Se": -1.66}}, "run_times": ["r²SCAN+rVV10 relaxation, perturbation theory with a field and Allen–Feldman sums in our DFT code, 4 runs (99 to 101 atoms): 700 to 975 s each on 16 vCPUs (AMD EPYC).", "r²SCAN+rVV10 relaxation, perturbation theory and Allen–Feldman sums in our DFT code, 2 runs (99 to 101 atoms): 633 to 882 s each on 16 vCPUs (AMD EPYC)."]}